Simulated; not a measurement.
{"material": "amorphous Ta₆₄Ti₂₆Zr₁₀ oxide", "family": "amorphous high-κ oxides", "design": {"base": "Ta", "second": "Zr", "second_percent": 10, "third": "Ti", "third_percent": 26, "fourth": null, "fourth_percent": 0, "nitrogen": 0}, "nominal_atomic_percent": {"O": 69.88, "Ta": 19.28, "Ti": 7.83, "Zr": 3.01}, "method": "One cell of this glass, which learned potentials quenched from the melt and DFT then relaxed. One cell's values scatter about the glass's. Springs kept the hot anions from pairing. So fast a quench leaves more disorder than a real glass has, and the composition may really crystallise or unmix. VASP then calculated the cells in r²SCAN+rVV10 at one k-point, without spin. A cell counts as relaxed if no force is over 0.15 eV/Å. A learned potential proposes how the ions follow a strain or a field, and directions in which it slides are pinned. That can leave one cell's modulus a fifth too high. The moduli are Voigt's averages, an upper bound. Neighbours are counted within 1.32 times the cation's usual distance to its three nearest anions, and their means are over the cations. The mean bond length averages each kind of bond's median. The formation energy is from the elements' crystals and molecules, whose runs had their own cutoff and k-meshes, with no correction. The electrons' responses are plain r²SCAN's. The spectrum is of independent electrons on a finer mesh, with the empty bands raised by HSE06's shift. Tauc's line is fitted where α is 30,000 to 200,000 per cm, and no gap is given where it ends well below the cells' lowest transitions. The index is at 633 nm, from ε∞ in a finite field, with that spectrum's dispersion.", "check_against_measurements": {"summary": "Against measurements on dense films and bulk glasses of oxides and oxynitrides, this method's mean error, and its root-mean-square error in a change, were: density 1% low and 5% (45 cases); Young's modulus 18% low and 21% (29 cases); index 1% high and 3% (34 cases); dielectric constant κ 3% low and 37% (76 cases); Tauc gap 13% low and 23% (31 cases, and 1 with no value). Over amorphous materials of all sorts, they were 1% high and 2% for 50 bond lengths, and 1% high and 13% for 53 coordination numbers. No formation energy or thermal conductivity was compared.", "properties": {"density": {"bar": "met", "least_change_taken_as_resolved": "12%"}, "Young's modulus": {"bar": "missed, with an error in a change of 21% (23% among films), against a bar of 11% and 64% for predicting no change", "least_change_taken_as_resolved": "26%"}, "refractive index": {"bar": "missed, with an error in a change of 4.1% among films, against a bar of 3.5% and 19% for predicting no change", "least_change_taken_as_resolved": "7%"}, "dielectric constant κ": {"bar": "missed, with an error in a change of 37% (45% among films), against a bar of 15% and 90% for predicting no change", "least_change_taken_as_resolved": "57%"}, "Tauc gap": {"bar": "missed, with an error in a change of 23%, against a bar of 9% and 39% for predicting no change", "least_change_taken_as_resolved": "26%"}, "mean bond length": {"bar": "missed, with an error in a change of 2.7% among films, against a bar of 2% and 22% for predicting no change", "least_change_taken_as_resolved": "4%"}, "mean coordination number": {"bar": "missed, with an error in a change of 13% (15% among films), against a bar of 10% and 69% for predicting no change", "least_change_taken_as_resolved": "17%"}}}, "atoms_in_the_cell": {"O": 72, "Ta": 20, "Ti": 8, "Zr": 3}, "density_g_per_cm3": 6.812, "youngs_modulus_gpa": 119.1, "mean_coordination": 5.968, "mean_bond_length_angstrom": 1.993, "formation_energy_ev_per_atom": -3.156, "bulk_modulus_gpa": 88.63, "shear_modulus_gpa": 46.668, "failures": [], "structure_from_the_learned_potential": {"cubic_cell_side_angstrom": 11.012, "positions_angstrom": {"O": [[4.512, 6.474, 1.298], [3.378, 9.012, 6.235], [8.945, 9.836, 7.495], [5.717, 5.366, 5.851], [2.531, 8.086, 2.034], [6.044, 6.131, 10.435], [9.946, 3.891, 9.198], [4.496, 2.461, 8.242], [10.349, 1.07, 0.897], [3.839, 10.399, 8.86], [0.82, 10.358, 6.302], [3.94, 7.368, 8.812], [7.167, 4.878, 2.315], [9.734, 3.895, 3.542], [4.157, 9.234, 3.264], [1.364, 10.58, 2.047], [8.329, 7.579, 8.55], [2.231, 7.066, 10.523], [10.633, 8.001, 6.739], [7.22, 10.206, 3.306], [10.095, 1.45, 7.328], [10.968, 5.555, 1.54], [10.85, 3.615, 6.39], [6.644, 2.969, 4.371], [4.04, 8.944, 0.138], [9.179, 5.475, 7.065], [0.192, 1.841, 9.686], [7.704, 3.409, 10.165], [3.661, 6.789, 4.811], [4.574, 0.499, 6.537], [5.014, 3.709, 10.712], [6.096, 7.391, 7.231], [1.773, 4.046, 8.67], [1.898, 2.081, 7.047], [2.255, 6.002, 2.952], [7.811, 0.802, 5.699], [1.341, 8.713, 8.438], [1.832, 4.026, 4.291], [0.179, 8.211, 1.078], [8.816, 1.27, 3.118], [4.405, 4.897, 8.444], [6.903, 2.041, 7.907], [1.061, 8.051, 4.699], [3.221, 4.639, 6.175], [2.07, 6.686, 6.712], [5.261, 0.626, 4.003], [10.372, 9.733, 9.906], [2.489, 4.947, 0.731], [6.051, 9.429, 5.608], [0.13, 1.511, 4.243], [7.966, 5.174, 4.941], [9.689, 9.23, 4.067], [9.05, 6.946, 3.042], [5.704, 1.308, 10.096], [6.656, 10.43, 8.018], [6.573, 1.859, 1.944], [9.248, 9.86, 1.388], [8.45, 5.903, 0.45], [7.061, 4.943, 8.188], [5.845, 6.741, 3.291], [10.932, 5.907, 4.859], [1.071, 2.889, 2.073], [1.848, 9.951, 10.816], [10.455, 6.763, 9.47], [9.42, 3.363, 1.161], [3.71, 2.696, 1.776], [2.726, 0.324, 4.623], [8.207, 7.696, 5.796], [8.612, 0.988, 9.554], [4.382, 4.434, 3.406], [4.269, 0.327, 1.214], [7.125, 8.13, 1.384]], "Ta": [[1.411, 6.778, 1.188], [3.106, 9.917, 1.525], [9.242, 5.248, 2.143], [5.181, 0.568, 8.3], [6.468, 6.424, 1.252], [6.169, 3.473, 9.055], [5.164, 1.965, 0.824], [7.097, 1.143, 3.919], [2.556, 3.988, 2.463], [10.151, 8.38, 8.578], [0.019, 10.122, 0.658], [0.306, 2.92, 8.131], [6.068, 4.731, 4.059], [10.363, 2.203, 2.602], [2.952, 8.852, 9.545], [1.304, 0.915, 5.567], [4.464, 10.281, 5.037], [8.369, 8.953, 2.685], [9.49, 2.317, 10.477], [8.414, 0.67, 7.539]], "Ti": [[7.459, 6.07, 6.526], [7.19, 8.82, 6.914], [10.251, 7.774, 4.934], [4.02, 7.269, 3.113], [1.94, 5.738, 4.935], [3.162, 3.584, 7.593], [9.765, 4.671, 5.473], [1.622, 8.522, 6.434]], "Zr": [[4.185, 6.486, 6.904], [3.988, 5.741, 10.372], [8.704, 5.669, 9.39]]}}, "structure_relaxed_by_dft": {"cubic_cell_side_angstrom": 10.978, "positions_angstrom": {"O": [[4.502, 6.441, 1.268], [3.394, 8.914, 6.246], [8.969, 9.812, 7.443], [5.689, 5.367, 5.833], [2.508, 8.049, 2.02], [6.052, 6.092, 10.373], [9.913, 3.909, 9.174], [4.493, 2.444, 8.234], [10.29, 1.074, 0.891], [3.832, 10.37, 8.833], [0.783, 10.302, 6.361], [3.933, 7.333, 8.786], [7.141, 4.859, 2.307], [9.726, 3.856, 3.553], [4.128, 9.183, 3.269], [1.343, 10.561, 2.041], [8.29, 7.577, 8.489], [2.216, 7.054, 10.475], [10.603, 7.928, 6.693], [7.166, 10.162, 3.32], [10.136, 1.445, 7.279], [10.934, 5.514, 1.569], [10.871, 3.611, 6.364], [6.583, 2.959, 4.374], [4.036, 8.906, 0.131], [9.162, 5.462, 7.04], [0.206, 1.863, 9.678], [7.692, 3.432, 10.144], [3.63, 6.757, 4.782], [4.601, 0.502, 6.517], [4.987, 3.69, 10.668], [6.078, 7.374, 7.196], [1.795, 4.086, 8.658], [1.915, 2.072, 7.092], [2.22, 5.968, 2.934], [7.793, 0.814, 5.678], [1.314, 8.667, 8.407], [1.823, 3.974, 4.265], [0.146, 8.183, 1.081], [8.777, 1.243, 3.114], [4.435, 4.877, 8.398], [6.904, 2.056, 7.866], [1.047, 8.076, 4.651], [3.206, 4.621, 6.151], [2.036, 6.649, 6.681], [5.207, 0.613, 3.972], [10.333, 9.716, 9.868], [2.476, 4.924, 0.698], [6.035, 9.415, 5.617], [0.14, 1.467, 4.227], [7.953, 5.161, 4.908], [9.654, 9.245, 4.061], [9.027, 6.942, 3.06], [5.736, 1.31, 10.066], [6.691, 10.415, 7.995], [6.579, 1.849, 1.947], [9.197, 9.858, 1.391], [8.44, 5.9, 0.475], [7.052, 4.928, 8.135], [5.844, 6.736, 3.276], [10.917, 5.886, 4.83], [1.06, 2.849, 2.015], [1.84, 9.9, 10.792], [10.402, 6.749, 9.459], [9.381, 3.365, 1.181], [3.725, 2.675, 1.804], [2.681, 0.306, 4.728], [8.183, 7.676, 5.753], [8.612, 0.997, 9.499], [4.35, 4.479, 3.37], [4.264, 0.317, 1.202], [7.099, 8.129, 1.344]], "Ta": [[1.386, 6.748, 1.17], [3.095, 9.875, 1.52], [9.203, 5.208, 2.163], [5.19, 0.565, 8.282], [6.467, 6.412, 1.225], [6.15, 3.471, 9.017], [5.169, 1.948, 0.822], [7.051, 1.133, 3.91], [2.53, 3.954, 2.425], [10.149, 8.369, 8.529], [0.002, 10.098, 0.661], [0.327, 2.958, 8.14], [6.041, 4.729, 4.046], [10.329, 2.172, 2.618], [2.933, 8.82, 9.504], [1.233, 0.916, 5.641], [4.426, 10.239, 5.034], [8.327, 8.925, 2.679], [9.453, 2.337, 10.455], [8.425, 0.681, 7.512]], "Ti": [[7.435, 6.055, 6.496], [7.192, 8.801, 6.908], [10.187, 7.759, 4.883], [3.997, 7.212, 3.082], [1.93, 5.682, 4.921], [3.173, 3.58, 7.577], [9.753, 4.656, 5.469], [1.591, 8.49, 6.378]], "Zr": [[4.167, 6.505, 6.863], [3.967, 5.716, 10.328], [8.649, 5.683, 9.366]]}}, "run_times": ["melt and quench on the learned potential PET-MAD-S 1.6 (with VASP's single points, to correct its pressure), 6 runs (96 to 103 atoms): 3,374 to 7,389 s each on 4 vCPUs (AMD EPYC, Intel Xeon).", "r²SCAN+rVV10 relaxation in VASP, 6 runs (96 to 103 atoms): 501 to 2,192 s each on 16 vCPUs (AMD EPYC, Intel Xeon).", "r²SCAN response to a field in VASP, 4 runs (103 atoms): 1,257 to 1,794 s each on 16 vCPUs (AMD EPYC, Intel Xeon).", "r²SCAN+rVV10 force constants in VASP, 4 runs (103 atoms): 470 to 630 s each on 16 vCPUs (AMD EPYC).", "r²SCAN+rVV10 elastic constants in VASP, 6 runs (96 to 103 atoms): 791 to 2,184 s each on 16 vCPUs (AMD EPYC, Intel Xeon).", "HSE06 levels in VASP, 4 runs (103 atoms): 173 to 358 s each on 16 vCPUs (AMD EPYC, Intel Xeon).", "r²SCAN optical spectrum in VASP, 4 runs (103 atoms): 513 to 672 s each on 16 vCPUs (AMD EPYC, Intel Xeon)."]}